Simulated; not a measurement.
{"material": "amorphous SiO₂/largely crystalline HfO₂ with an oxide layer of 75% Li and 25% Pb", "family": "dipole layers between amorphous silica and largely crystalline hafnia", "design": {"dopant": "Li", "codopant": "Pb", "share": 25}, "added_cations_1e14_per_cm2": {"Li": 5.44, "Pb": 1.81}, "method": "Learned potentials made this structure. NEP89 quenched the two films, and PET-MAD relaxed them, and then, with every mass set to 25 u, melted the middle of the stack at 5000 K, held it at 3200 K for 4.5 ps, cooled it to 1400 K in 9 ps and then to 100 K, and relaxed it. r²SCAN at 500 eV (PAW, Γ point, dipole correction) then relaxed it for up to 12 steps, towards 0.12 eV/Å. Atoms tagged 0 stayed where the potentials put them, and those tagged 2 moved as one body. The undoped stacks' and crystalline oxides' values were calculated beforehand in the DFT code, with the same PAW files. A threshold shift is the vacuum step of a blank, which is the same stack with a layer of HfO₂, less this stack's.", "check_against_measurements": "This method missed its check: for six elements, differences between mean shifts were 0.32 V off, where 0.25 was allowed and predicting no change gives 0.44. That supports a large change's direction, and not its size. The other quantities are unchecked. No measured shift was compared for Li. No measured shift was compared for Pb.", "limits": "There is no silicon channel, gate metal or fixed charge, and the layer was put at the interface by hand. The potentials have no explicit long-range electrostatics. PET-MAD's energies favour large dipoles more than r²SCAN's do, so it probably exaggerates differences between layers. The slab's free faces can set its gap. The melt's height is fixed by an assumed volume for each oxide, which the added thickness mostly repeats.", "note": "This is one small glass. Its step scatters from glass to glass by 0.6 to 1.2 V, depending on the layer, so only the mean of many is a prediction. A state's shares are as the DFT code divides it among the atoms, and another division would give other shares.", "zero_of_the_shifts": "The blank only adds HfO₂ to HfO₂, which should shift nothing, yet its vacuum step lies 0.26 ± 0.05 V from that of the stack with no layer, for an unknown cause. So the zero of these shifts is unsure by about that much, and those from the blank were mostly more negative than the measured ones.", "threshold_shift_of_all_cells_V": {"mean": -0.996, "standard_error": 0.079, "cells": 126, "mean_from_the_stack_with_no_layer": -0.726}, "r2SCAN": {"vacuum_step_hafnia_less_silica_eV": -0.684, "slab_gap_eV": 3.447, "highest_filled_state_shares": {"O": 0.95, "Si": 0.0, "Hf": 0.05, "Pb": 0.0, "Li": 0.0}, "lowest_empty_state_shares": {"O": 0.36, "Si": 0.01, "Hf": 0.06, "Pb": 0.53, "Li": 0.05}, "threshold_shift_V": -0.606, "largest_force_left_eV_per_angstrom": 0.095, "dopants": {"Li": {"effective_coordination_number": 3.32, "oxygen_bond_angstrom": 2.005, "share_of_its_oxygens_on_Si": 0.42, "share_of_its_oxygens_on_Hf": 0.74}, "Pb": {"effective_coordination_number": 2.44, "oxygen_bond_angstrom": 2.256, "share_of_its_oxygens_on_Si": 0.6, "share_of_its_oxygens_on_Hf": 0.6}}, "Si_O_Si_bridges": 44, "oxygens_on_one_Si": 9, "O_O_bonds": 0}, "structure_from_the_learned_potentials": {"cell_angstrom": [10.5, 10.5, 28.0], "elements": "O Si O Si O O O Si Si Si Si O O O O O O O Si O O O O O O O O Si Si O O O Si Si Si Si O O O O O Si O Si Si O O Si O O O Si Si Si O O Si O O O O O O O O O O Si Si O O Si O O O Hf Hf O O O O Hf Hf O O Hf O O O Hf Hf O Hf O O O O O O Hf Hf Hf O Hf Hf O O O O O O O O O Hf Hf Hf O O O O Hf Hf O O O Hf O O Hf O Hf Hf O Hf O O O O Hf O O O O Pb Li O Pb Li Li O O O Li Li O Li", "tags": "0001110010001000011100110010001011000011000011100001111111001111101111101221112211222212211111211122221112111111111222212222221111212121221222221111111111111", "positions_angstrom": [[5.39, 8.342, 5.84], [2.246, 3.444, 5.924], [2.34, 6.485, 7.908], [2.112, 8.655, 11.617], [9.112, 5.284, 10.702], [6.056, 9.3, 12.603], [1.194, 2.421, 5.206], [0.856, 8.887, 6.422], [7.731, 4.629, 10.063], [4.861, 2.137, 6.538], [2.404, 6.354, 6.279], [0.125, 1.775, 7.531], [9.79, 9.996, 10.348], [1.341, 10.381, 5.985], [5.27, 7.155, 8.156], [6.27, 3.005, 6.55], [5.158, 4.375, 8.399], [3.013, 3.482, 9.848], [0.464, 0.64, 10.866], [5.49, 6.813, 12.617], [3.773, 2.955, 5.631], [7.704, 4.504, 8.434], [8.817, 0.465, 18.627], [3.856, 5.286, 11.467], [3.962, 6.274, 5.91], [1.108, 8.76, 8.02], [2.411, 7.975, 10.176], [6.443, 4.4, 7.403], [5.823, 9.786, 6.454], [7.312, 9.922, 5.865], [7.237, 0.123, 10.444], [1.628, 7.661, 5.684], [5.426, 5.377, 11.84], [6.65, 2.82, 12.014], [0.986, 2.712, 8.511], [5.941, 8.342, 9.011], [6.418, 5.698, 6.411], [5.719, 9.681, 8.082], [1.691, 10.209, 11.402], [1.04, 7.925, 12.535], [4.353, 1.982, 8.09], [0.433, 1.247, 6.028], [5.031, 0.62, 5.98], [8.786, 10.09, 6.418], [6.892, 0.073, 12.053], [5.137, 8.338, 10.395], [3.529, 8.626, 12.451], [1.553, 7.498, 8.922], [9.752, 8.802, 6.154], [9.444, 0.815, 5.566], [1.853, 4.984, 5.589], [2.714, 4.143, 11.305], [0.125, 5.192, 10.115], [5.033, 8.239, 11.992], [8.29, 10.442, 12.804], [10.386, 1.522, 12.087], [9.316, 9.351, 15.578], [5.399, 2.871, 10.576], [0.121, 3.906, 9.159], [8.699, 10.322, 8.033], [7.582, 8.367, 9.352], [6.501, 5.544, 10.615], [5.9, 4.121, 12.744], [0.289, 6.648, 9.453], [1.114, 1.609, 9.744], [2.088, 3.343, 7.523], [1.243, 4.886, 11.256], [8.35, 9.844, 9.524], [4.525, 3.126, 9.268], [7.797, 3.214, 10.851], [2.713, 3.095, 12.532], [5.295, 6.881, 6.554], [8.861, 4.091, 19.023], [7.762, 0.594, 22.79], [7.434, 9.344, 20.976], [2.026, 4.376, 17.318], [7.319, 0.719, 17.35], [8.789, 7.718, 18.619], [10.203, 0.599, 22.739], [4.906, 9.35, 20.78], [6.492, 9.338, 17.145], [1.644, 2.893, 14.252], [1.072, 4.094, 21.265], [2.512, 4.093, 22.792], [4.953, 7.599, 22.738], [8.908, 5.844, 22.365], [8.683, 2.49, 17.091], [7.762, 4.094, 22.794], [2.185, 2.344, 20.977], [10.13, 2.332, 18.595], [4.832, 5.795, 18.64], [3.188, 1.642, 14.984], [7.462, 4.045, 17.592], [6.12, 0.726, 19.11], [2.512, 0.593, 22.791], [10.448, 9.401, 16.761], [6.116, 4.112, 19.143], [0.809, 0.572, 19.094], [7.434, 2.346, 20.978], [3.657, 5.844, 22.366], [3.658, 9.343, 22.365], [6.322, 4.096, 21.266], [2.552, 9.215, 15.896], [9.941, 5.886, 18.651], [10.153, 9.382, 18.751], [2.184, 9.344, 20.977], [6.117, 2.404, 17.1], [2.264, 4.374, 15.353], [0.851, 4.164, 19.104], [3.516, 1.01, 17.823], [8.583, 5.636, 17.009], [3.691, 4.008, 18.386], [0.656, 5.827, 17.054], [6.001, 7.448, 19.049], [4.776, 2.234, 18.639], [1.071, 0.594, 21.266], [8.908, 2.345, 22.367], [10.203, 4.1, 22.735], [10.157, 2.351, 20.781], [0.8, 7.642, 19.117], [7.763, 7.594, 22.791], [1.072, 7.594, 21.263], [8.908, 9.344, 22.366], [2.512, 7.593, 22.789], [10.156, 9.353, 20.779], [10.156, 5.853, 20.78], [2.189, 0.682, 16.356], [6.086, 5.748, 17.048], [8.452, 0.267, 15.585], [7.322, 7.451, 17.311], [2.184, 5.843, 20.977], [9.358, 1.389, 13.899], [6.322, 7.594, 21.265], [1.134, 2.513, 17.148], [6.321, 0.594, 21.265], [8.377, 8.049, 15.659], [7.435, 5.843, 20.979], [10.203, 7.599, 22.736], [10.208, 3.405, 14.121], [3.657, 2.343, 22.367], [4.907, 2.35, 20.783], [4.952, 4.098, 22.738], [4.953, 0.596, 22.737], [4.906, 5.853, 20.781], [9.293, 8.189, 12.54], [9.348, 3.511, 12.268], [7.888, 2.579, 13.174], [4.157, 7.78, 15.728], [5.429, 9.391, 18.896], [10.002, 4.97, 15.579], [3.357, 6.55, 17.479], [0.716, 1.125, 14.877], [10.117, 9.37, 14.184], [1.669, 7.46, 17.44], [4.231, 1.87, 13.347], [5.93, 1.342, 12.392], [1.415, 9.085, 14.251]]}, "structure_after_r2SCAN": {"cell_angstrom": [10.5, 10.5, 28.0], "elements": "O Si O Si O O O Si Si Si Si O O O O O O O Si O O O O O O O O Si Si O O O Si Si Si Si O O O O O Si O Si Si O O Si O O O Si Si Si O O Si O O O O O O O O O O Si Si O O Si O O O Hf Hf O O O O Hf Hf O O Hf O O O Hf Hf O Hf O O O O O O Hf Hf Hf O Hf Hf O O O O O O O O O Hf Hf Hf O O O O Hf Hf O O O Hf O O Hf O Hf Hf O Hf O O O O Hf O O O O Pb Li O Pb Li Li O O O Li Li O Li", "tags": "0001110010001000011100110010001011000011000011100001111111001111101111101221112211222212211111211122221112111111111222212222221111212121221222221111111111111", "positions_angstrom": [[5.39, 8.342, 5.84], [2.246, 3.444, 5.924], [2.34, 6.485, 7.908], [2.093, 8.657, 11.614], [9.113, 5.283, 10.698], [6.052, 9.334, 12.584], [1.194, 2.421, 5.206], [0.856, 8.887, 6.422], [7.726, 4.65, 10.056], [4.861, 2.137, 6.538], [2.404, 6.354, 6.279], [0.125, 1.775, 7.531], [9.774, 10.017, 10.341], [1.341, 10.381, 5.985], [5.27, 7.155, 8.156], [6.27, 3.005, 6.55], [5.158, 4.375, 8.399], [3.008, 3.509, 9.818], [0.451, 0.657, 10.849], [5.482, 6.852, 12.608], [3.773, 2.955, 5.631], [7.704, 4.504, 8.434], [8.785, 0.572, 18.444], [3.858, 5.354, 11.396], [3.962, 6.274, 5.91], [1.108, 8.76, 8.02], [2.405, 7.977, 10.174], [6.443, 4.4, 7.403], [5.823, 9.786, 6.454], [7.312, 9.922, 5.865], [7.208, 0.14, 10.416], [1.628, 7.661, 5.684], [5.417, 5.434, 11.811], [6.611, 2.858, 11.992], [0.986, 2.712, 8.511], [5.941, 8.342, 9.011], [6.418, 5.698, 6.411], [5.719, 9.681, 8.082], [1.655, 10.204, 11.398], [1.032, 7.894, 12.514], [4.353, 1.982, 8.09], [0.433, 1.247, 6.028], [5.031, 0.62, 5.98], [8.786, 10.09, 6.418], [6.873, 0.113, 12.03], [5.124, 8.351, 10.383], [3.519, 8.661, 12.438], [1.553, 7.498, 8.922], [9.752, 8.802, 6.154], [9.444, 0.815, 5.566], [1.853, 4.984, 5.589], [2.727, 4.198, 11.262], [0.122, 5.204, 10.099], [5.023, 8.276, 11.98], [8.273, 10.519, 12.766], [10.369, 1.58, 12.03], [9.324, 9.447, 15.441], [5.373, 2.872, 10.57], [0.121, 3.906, 9.159], [8.699, 10.322, 8.033], [7.578, 8.372, 9.353], [6.505, 5.585, 10.592], [5.86, 4.165, 12.703], [0.271, 6.655, 9.423], [1.139, 1.598, 9.722], [2.088, 3.343, 7.523], [1.259, 4.935, 11.22], [8.336, 9.856, 9.523], [4.515, 3.13, 9.26], [7.754, 3.23, 10.819], [2.742, 3.151, 12.479], [5.295, 6.881, 6.554], [8.836, 4.214, 18.844], [7.737, 0.724, 22.622], [7.408, 9.474, 20.808], [2.018, 4.521, 17.178], [7.276, 0.833, 17.189], [8.759, 7.851, 18.446], [10.177, 0.728, 22.571], [4.88, 9.48, 20.612], [6.436, 9.445, 16.945], [1.638, 2.976, 14.178], [1.046, 4.224, 21.097], [2.486, 4.222, 22.624], [4.927, 7.728, 22.57], [8.882, 5.974, 22.197], [8.667, 2.603, 16.912], [7.736, 4.224, 22.626], [2.159, 2.474, 20.809], [10.105, 2.459, 18.419], [4.821, 5.915, 18.483], [3.142, 1.668, 14.886], [7.445, 4.165, 17.42], [6.099, 0.842, 18.938], [2.486, 0.723, 22.623], [10.449, 9.483, 16.618], [6.105, 4.233, 18.976], [0.783, 0.692, 18.905], [7.409, 2.475, 20.81], [3.631, 5.973, 22.198], [3.632, 9.472, 22.197], [6.296, 4.225, 21.098], [2.528, 9.296, 15.84], [9.931, 6.024, 18.478], [10.114, 9.5, 18.599], [2.158, 9.474, 20.809], [6.089, 2.52, 16.934], [2.29, 4.469, 15.222], [0.829, 4.309, 18.938], [3.484, 1.142, 17.709], [8.57, 5.767, 16.85], [3.682, 4.138, 18.226], [0.647, 5.966, 16.883], [5.988, 7.58, 18.875], [4.761, 2.369, 18.482], [1.045, 0.724, 21.098], [8.882, 2.474, 22.199], [10.177, 4.229, 22.567], [10.131, 2.481, 20.613], [0.774, 7.764, 18.948], [7.737, 7.724, 22.623], [1.046, 7.724, 21.095], [8.882, 9.474, 22.198], [2.486, 7.722, 22.621], [10.13, 9.483, 20.612], [10.13, 5.982, 20.612], [2.132, 0.764, 16.288], [6.068, 5.87, 16.891], [8.445, 0.342, 15.474], [7.301, 7.561, 17.142], [2.159, 5.972, 20.809], [9.346, 1.491, 13.845], [6.296, 7.724, 21.097], [1.12, 2.658, 17.009], [6.295, 0.723, 21.097], [8.382, 8.146, 15.49], [7.409, 5.973, 20.811], [10.177, 7.729, 22.568], [10.21, 3.519, 13.987], [3.631, 2.473, 22.199], [4.881, 2.479, 20.615], [4.926, 4.228, 22.57], [4.927, 0.725, 22.569], [4.88, 5.982, 20.614], [9.273, 8.247, 12.502], [9.304, 3.603, 12.239], [7.848, 2.669, 13.152], [4.242, 7.989, 15.673], [5.412, 9.503, 18.737], [9.974, 5.116, 15.437], [3.35, 6.692, 17.348], [0.646, 1.249, 14.844], [10.15, 9.482, 14.061], [1.664, 7.622, 17.257], [4.195, 1.887, 13.306], [5.909, 1.375, 12.376], [1.421, 9.014, 14.247]]}, "run_times": ["melt and quench of 2 cells with the learned potential PET-MAD, 64 runs (157 atoms): 3,296 to 5,521 s each on 4 vCPUs (AMD EPYC, Intel Xeon).", "r²SCAN relaxation, 126 runs (157 atoms): 100 to 691 s each on 16 vCPUs (AMD EPYC, Intel Xeon).", "HSE06 single point, 4 runs (157 atoms): 333 to 671 s each on 16 vCPUs (AMD EPYC, Intel Xeon)."]}